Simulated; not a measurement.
{"material": "amorphous W₅₀B₂₇Ta₁₅Si₈", "nominal_atomic_percent": {"B": 27.0, "Si": 8.0, "Ta": 15.0, "W": 50.0}, "how_its_cells_were_made": "The learned potential PET-MAD-S 1.6 cooled 6 melts of about 100 atoms (starting temperature 4500 K) at 120 K/ps, with its pressure corrected to DFT's, to 45% of their starting temperature, and then to 300 K in a few ps. VASP, in r²SCAN at one k-point, without spin, then relaxed each glass's atoms and volume at 0 K. So fast a quench leaves more disorder than a real glass has, and the composition may really crystallise or unmix.", "cell": "Number 1 of 6. One cell's values scatter about the glass's.", "atoms_in_the_cell": {"B": 27, "Si": 8, "Ta": 15, "W": 50}, "structure": {"method": "A learned potential's quench, relaxed in r²SCAN by VASP.", "cubic_cell_side_angstrom": 11.049, "positions_angstrom": {"B": [[1.01, 0.58, 5.72], [9.16, 3.39, 7.3], [5.98, 2.58, 2.85], [6.35, 1.32, 7.73], [1.08, 8.42, 8.65], [4.72, 5.33, 3.79], [9.03, 10.43, 9.2], [8.91, 2.75, 3.9], [7.51, 6.79, 2.34], [5.2, 7.01, 6.33], [9.51, 9.55, 3.06], [4.63, 9.4, 9.98], [0.4, 7.02, 0.34], [10.54, 5.51, 4.46], [3.18, 1.44, 9.92], [2.83, 5.63, 9.21], [0.1, 2.79, 0.1], [10.73, 3.04, 3.7], [7.71, 2.91, 2.48], [0.27, 10.13, 8.66], [3.96, 4.48, 9.87], [5.09, 1.59, 10.01], [10.12, 1.88, 7.87], [10.91, 8.46, 2.78], [6.82, 6.36, 9.16], [3.99, 8.46, 0.41], [5.71, 10.69, 4.13]], "Si": [[2.35, 10.56, 2.76], [0.73, 7.16, 5.15], [6.36, 10.68, 1.62], [8.6, 3.44, 10.9], [3.88, 8.61, 6.86], [2.92, 5.53, 2.79], [1.83, 4.0, 7.4], [6.21, 3.75, 4.6]], "Ta": [[9.05, 4.88, 2.7], [1.82, 8.48, 1.36], [6.27, 4.62, 1.95], [10.29, 8.22, 7.27], [4.45, 9.21, 2.73], [6.59, 6.37, 4.47], [6.53, 10.75, 9.85], [4.15, 3.0, 0.58], [8.72, 10.6, 0.58], [6.71, 3.75, 7.2], [6.42, 8.47, 0.46], [1.79, 9.83, 7.04], [7.71, 7.05, 6.92], [2.18, 6.64, 7.11], [1.23, 3.77, 1.95]], "W": [[8.6, 9.82, 5.22], [7.44, 0.95, 3.46], [1.86, 1.37, 0.89], [8.65, 4.52, 5.35], [10.61, 5.45, 6.76], [0.46, 9.65, 4.54], [11.01, 2.69, 6.03], [1.53, 1.63, 3.69], [9.38, 7.41, 4.3], [10.71, 3.56, 8.95], [5.86, 9.04, 5.57], [7.27, 8.95, 3.14], [5.46, 1.44, 5.67], [4.27, 0.04, 8.21], [4.93, 6.86, 2.09], [8.26, 1.7, 8.98], [3.12, 7.91, 9.35], [5.77, 8.29, 8.46], [1.43, 1.35, 8.12], [10.14, 0.75, 4.18], [4.14, 4.66, 5.88], [9.83, 2.08, 1.75], [0.61, 6.22, 9.26], [0.09, 10.53, 1.73], [3.78, 3.28, 3.56], [6.76, 1.85, 0.68], [1.5, 4.54, 4.79], [8.65, 5.12, 8.73], [2.87, 2.0, 5.96], [8.3, 8.23, 9.5], [4.48, 0.97, 2.84], [3.39, 7.22, 4.68], [7.49, 10.23, 7.48], [8.18, 1.73, 5.99], [4.84, 5.67, 8.13], [7.82, 5.96, 0.15], [0.5, 6.36, 2.64], [1.94, 3.51, 10.1], [4.23, 11.0, 0.38], [3.51, 10.51, 5.07], [9.38, 7.76, 1.37], [2.07, 10.3, 9.99], [10.7, 8.87, 10.32], [2.42, 5.92, 0.39], [4.94, 6.28, 10.65], [6.2, 3.92, 9.97], [10.19, 11.04, 6.98], [10.47, 5.06, 0.31], [10.68, 0.85, 10.06], [4.17, 2.77, 8.25]]}}, "density": {"method": "The volume that VASP's r²SCAN gave after the learned potential's quench.", "known_error": "Against 31 measured amorphous metals it was 3% high on average, and its root-mean-square error in a change was 9%.", "g_per_cm3": 15.3}, "resistivity": {"method": "Calculated by the Kubo–Greenwood formula, in r²SCAN without spin, by our plane-wave PAW DFT code, at 500 eV on a shifted 3×3×3 mesh. The formula's delta function is broadened to a half-width of 0.1 eV at 1/e of its height. The conductivity is averaged over the axes. The structure is VASP's relaxed one, with no thermal motion, so the temperature enters only by the Fermi function. Spin–orbit coupling, localisation beyond the cell, and a real sample's impurities, voids and surfaces are left out.", "known_error": "It narrowly missed our bar on 93 measured amorphous metals with under 40% of Mn, Fe and Co. It was about 10% low on average, and the root-mean-square error of the logarithm was 26% (32% among films), against 53% for one constant. By a split made afterwards, the 71 that are based on transition metals give 21% against 28%, with 83% of clearly different pairs in the right order, where our bar is 85%. All ten that measure over 300 µΩ cm came out at 0.4 to 0.7 of that. Only one of the 93 held nitrogen, and none was a boride or phosphide of an early transition metal.", "cautions": ["Some of these results are doubtful; see the notes after them."], "at_300_k_microohm_cm": 179.0, "at_other_broadenings_microohm_cm": {"0.05 eV": 173.0, "0.2 eV": 176.0, "0.4 eV": 166.0}, "notes_on_the_results": {"cautions": ["In this cell, the program found no broadening at which the conductivity is level at 300 K.", "Among the checked alloys that were calculated at 100 to 200 µΩ cm, one constant did as well as this method (22%), so a small difference from another such alloy may not be real."]}}, "density_of_states": {"method": "Our sums over the same levels, in r²SCAN without spin, by our plane-wave PAW DFT code, each broadened by exp(−x²/s²) with s = 0.15 eV, and counting both spins.", "known_error": "It wasn't checked against measurements. A measured Sommerfeld coefficient is larger than the bare one, by the electrons' coupling to vibrations and spins.", "at_the_fermi_level_per_ev_and_atom": 0.44}, "run_times": ["r²SCAN ground state and Kubo–Greenwood sums in our DFT code (100 atoms): 158 s on 16 vCPUs (AMD EPYC)."]}